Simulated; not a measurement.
{"conductor": "CuAl2 (θ phase)", "boundary": "(112)[1-10] symmetric tilt boundary", "disorientation_deg": 59, "guest": "Ta in place of Al", "series": ["The resistance that guests add to the (112)[1-10] symmetric tilt boundary of CuAl2 (θ phase)", "The resistance that Ta adds to conductors' grain boundaries"], "method": "Landauer transmission at zero bias between two semi-infinite perfect crystals, from plane-wave PAW DFT in our DFT code, in r²SCAN, PBEsol and LAK (the meta-GGA of Lebeda, Aschebrock and Kümmel), all on one structure. The junction's potential comes from a slab of 275 atoms, with about 15 Å or more of each crystal, k-points that span 38 Å or more, a Gaussian smearing of 0.1 eV and no search for lower electronic states. Each crystal's potential comes from a bulk run of its own. The plane waves fade out smoothly around 450 eV in r²SCAN, 360 eV in PBEsol and 570 eV in LAK. The conductance per area, G, is averaged over the electrons' energies at 300 K, with the atoms at rest, and is summed over 402 inequivalent k-points in r²SCAN, which the program refined. With G₁ and G₂ the perfect crystals' ballistic conductances, the specific resistance is 1/G − (1/G₁ + 1/G₂)/2, a formula that takes the arriving electrons' directions to be randomised. 1 fΩ m² is 10⁻¹⁵ Ω m². Those sizes and methods are of the cell with 1.21 guests per nm². The clean boundary has the same cutoffs, in its own repeat.", "structure_found_by": "The clean boundary is flat, ordered and at 0 K. 14,672 trials on interatomic potentials, ranked by the learned potential PET-MAD, proposed its forms, at the crystal's own composition. r²SCAN relaxed the best in a periodic bicrystal, whose boundaries are about 12 Å apart, and this is the lowest that ended soundly, or the simplest that ties with it. It was then set between two perfect crystals at r²SCAN's lattice, which were held at the offset of that bicrystal's grains, and r²SCAN relaxed the 18 Å between them again, in a slab with about 7 Å or more of each. At 1.21 guests per nm², a learned potential proposed the guest's sites, r²SCAN relaxed 8 of them, and the lowest sound one was taken. Every cell was relaxed as a bicrystal with guests at one of its two boundaries, whose grains could part and slide, and then between perfect crystals as the clean one was. The guests are an ordered array, and not a random one. The dilute guest had no moment over 0.1 μB, so no cell has spin.", "tests": "On 15 ordered grain boundaries in 11 conductors, 25 Å of each crystal in the slab changed the resistance by at most 0.5%. Relaxing a region about 10 Å thicker around each of those boundaries changed its resistance by at most 2%. As a second code, SIESTA with TBtrans repeated 200 of our smaller ordered boundaries in PBEsol, on the same structures and by the same formula. Of those, 95 had a guest, and 183 were drawn at random. It gave no result on 2 more. Our DFT code's whole resistance differed from SIESTA's by a median 1.3%, and by at most 20%. In seven null tests, in which the guest was the host's own atom in a shaken supercell, the resistance came within 1.5% of the clean boundary's, and our margin for a real change is twice that. Without the refined run, what the guests add in the main method moved by a median 0.2% of the clean boundary's resistance, and by at most 3%, in 51 cells of 19 cases. A null test at copper's coherent twin was then 3.6% off, so without that run the margin is 7% at a boundary that reflects under a tenth.", "lab_check": "We found no usable measurement of what a known amount of an impurity adds to a boundary's resistance. On elemental metals' clean boundaries this method missed its lab check, as in earlier studies, since real polycrystals resisted up to several times as much.", "doubts": ["Some of these results are doubtful; see the notes after them."], "the_dilute_site": {"about": "In r²SCAN, PBEsol and RPBE, on r²SCAN's structures, scaled to each method's lattice, at a fixed length and at 0 K. A negative energy favours the boundary over the guest's lowest such site in the bulk. In 20 tests, twice the area moved such an energy by about 0.04 eV on average (3 to 6% of the mean size), and by 0.2 eV at most. The lab check above isn't of these energies.", "sort": "in place of Al", "distance_from_the_boundary's_plane_A": 0.82, "segregation_energy_eV": {"r²SCAN": -0.5, "PBEsol": -0.51, "RPBE": -0.46}}, "by_coverage": [{"guests_per_nm2": 1.21, "guests'_spacing_along_their_rows_and_between_those_A": [9.8, 8.5], "doubts": ["Some of these results are doubtful; see the notes after them."], "results": {"r²SCAN": {"specific_resistance_fOhm_m2": 0.889, "conductance_per_fOhm_m2": 0.5279, "perfect_crystal's_ballistic_conductance_per_fOhm_m2": 0.994, "percent_of_channels_reflected": 46.9, "program's_estimate_of_the_k_sum's_error_in_the_conductance_percent": 1.0}, "PBEsol": {"specific_resistance_fOhm_m2": 0.805, "conductance_per_fOhm_m2": 0.5625, "perfect_crystal's_ballistic_conductance_per_fOhm_m2": 1.03, "percent_of_channels_reflected": 45.3, "program's_estimate_of_the_k_sum's_error_in_the_conductance_percent": 0.9}, "LAK": {"specific_resistance_fOhm_m2": 0.92, "conductance_per_fOhm_m2": 0.5136, "perfect_crystal's_ballistic_conductance_per_fOhm_m2": 0.974, "percent_of_channels_reflected": 47.3, "program's_estimate_of_the_k_sum's_error_in_the_conductance_percent": 0.9}}, "clean_boundary's_specific_resistance_fOhm_m2": {"r²SCAN": 0.588, "PBEsol": 0.516, "LAK": 0.612}, "added_resistance_fOhm_m2": {"r²SCAN": 0.301, "PBEsol": 0.289, "LAK": 0.308}, "added_as_percent_of_the_clean": {"r²SCAN": 51, "PBEsol": 56, "LAK": 50}, "agreement": "All 3 methods with a value have it raise the resistance, by 50% to 56%.", "in_r²SCAN": {"guest's_neighbours_within_1.25_times_its_shortest_bonds_A": {"Al": [2.74, 2.78, 2.79, 2.8, 2.89, 2.92, 2.96, 3.1, 3.17, 3.18, 3.35], "Cu": [2.74, 2.74, 2.9, 2.91, 3.07]}, "widening_over_the_clean_boundary_A": -0.03, "grains'_slide_from_the_start_A": 0.1, "largest_change_in_a_distance_under_3.5_A_from_the_start_A": 0.05, "guest's_Bader_charge_e": "left out, as the program doubted its basins"}, "notes_on_the_results": {"doubts": ["In r²SCAN and PBEsol and LAK this cell or the clean one lacks the second, refined self-consistent run, so their difference is less sure."]}}], "the_boundary": {"about": "In r²SCAN, for the clean boundary in the periodic bicrystal. A bond joins unlike atoms within 3.2 Å. An atom is disturbed if its neighbours lie, as a root mean square, over a tenth of the shortest bond from their places in either grain. So small an energy is sensitive to the k-points. ", "lattice_constants_A": [6.001, 6.001, 4.8], "energy_J_m2": 0.232, "excess_volume_A3_per_A2": 0.06, "repeat's_area_A2": 82.8, "the_boundary's_plane_is": "no mirror or glide plane", "disturbed_atoms_per_nm2": 41.1, "net_bonds_missing_per_nm2": -7.3, "shortest_distances_A": {"bicrystal": {"Al–Al": 2.61, "Al–Cu": 2.39, "Cu–Cu": 2.39}, "bulk": {"Al–Al": 2.7, "Al–Cu": 2.56, "Cu–Cu": 2.4}}}, "structure_at_1.21_guests_per_nm2": {"guest's_place_among_the_atoms_between_counted_from_0": 55, "repeat_in_the_plane_A": [[8.4873, 4.8752, 0.0], [0.0, 9.7504, 0.0]], "lower_crystal": {"fills_the_heights_below_A": 3.461, "vectors_A": [[0.0, 4.8752, 0.0], [-8.4873, 0.0, 0.0], [4.2436, -1.1814, 2.089]], "atoms_A": [["Cu", 3.227, -0.043, 5.882], ["Cu", 3.227, -1.224, 7.971], ["Al", 1.105, 3.571, 6.548], ["Al", 5.349, 0.037, 7.306], ["Al", 3.997, 2.395, 5.882], ["Al", 2.457, 1.213, 7.971]]}, "atoms_between_A": [["Cu", 3.232, 6.01, 3.793], ["Al", 2.462, 8.449, 3.786], ["Cu", 3.224, 10.893, 3.789], ["Al", 2.459, 3.578, 3.788], ["Cu", 7.477, 6.021, 3.777], ["Al", 8.244, 8.46, 3.776], ["Cu", 7.471, 10.897, 3.781], ["Al", 8.241, 13.334, 3.779], ["Al", 5.344, 9.636, 4.443], ["Al", 5.356, 4.759, 4.454], ["Al", 1.108, 1.24, 5.221], ["Al", 1.115, 6.108, 5.204], ["Cu", 7.477, 4.857, 5.868], ["Al", 6.719, 7.29, 5.863], ["Cu", 7.467, 9.736, 5.858], ["Al", 6.698, 12.178, 5.869], ["Cu", 3.228, 9.71, 5.877], ["Al", 3.988, 2.394, 5.892], ["Cu", 3.235, 4.831, 5.89], ["Al", 4.009, 7.272, 5.877], ["Al", 1.11, 8.462, 6.51], ["Al", 1.104, 3.598, 6.529], ["Al", 5.349, 4.935, 7.286], ["Al", 5.348, 9.816, 7.29], ["Al", 8.302, 11.056, 7.89], ["Al", 8.286, 6.17, 7.938], ["Cu", 7.482, 8.572, 7.94], ["Cu", 7.483, 13.416, 7.96], ["Cu", 3.242, 8.51, 7.975], ["Al", 2.455, 10.976, 7.976], ["Al", 2.469, 6.103, 7.977], ["Cu", 3.212, 3.653, 7.995], ["Al", 5.35, 7.268, 8.606], ["Al", 5.343, 12.173, 8.625], ["Al", 1.122, 8.72, 9.308], ["Al", 1.09, 3.795, 9.373], ["Al", 6.734, 5.021, 9.844], ["Al", 6.837, 9.988, 9.878], ["Al", 4.015, 9.761, 9.951], ["Al", 3.849, 4.853, 10.085], ["Cu", 7.41, 7.415, 10.106], ["Cu", 3.182, 7.316, 10.127], ["Cu", 3.199, 2.404, 10.128], ["Cu", 7.423, 12.372, 10.242], ["Al", 1.016, 6.177, 10.843], ["Al", 1.102, 1.512, 11.116], ["Al", 5.234, 11.709, 11.395], ["Al", 5.394, 6.657, 11.43], ["Cu", 5.799, 9.129, 11.824], ["Al", 0.259, 8.825, 11.883], ["Al", 8.326, 8.801, 11.908], ["Cu", 6.347, 4.247, 12.145], ["Cu", 3.109, 6.052, 12.272], ["Al", 3.306, 8.504, 12.304], ["Al", 3.055, 3.413, 12.364], ["Ta", 7.458, 11.245, 12.92], ["Al", 7.451, 6.277, 13.289], ["Cu", 1.055, 2.632, 13.64], ["Cu", 1.31, 7.589, 13.656], ["Al", 1.442, 5.112, 13.729], ["Cu", 5.168, 12.516, 13.724], ["Cu", 5.303, 7.568, 13.726], ["Al", 4.724, 10.107, 13.845], ["Al", 1.93, 10.109, 13.875], ["Al", 4.641, 5.166, 13.916], ["Al", 7.398, 8.922, 14.473], ["Al", 7.456, 13.568, 14.491], ["Al", 3.152, 2.651, 15.161], ["Al", 3.249, 7.497, 15.208], ["Al", 0.321, 6.392, 15.788], ["Al", 6.134, 11.277, 15.813], ["Cu", 1.128, 8.781, 15.845], ["Cu", 1.071, 3.876, 15.846], ["Al", 0.302, 1.46, 15.857], ["Cu", 5.32, 8.775, 15.882], ["Al", 6.099, 6.367, 15.903], ["Cu", 5.297, 3.9, 15.913], ["Al", 3.221, 10.068, 16.543], ["Al", 3.18, 5.181, 16.54], ["Al", 7.449, 8.691, 17.286], ["Al", 7.459, 13.609, 17.29], ["Cu", 1.063, 5.099, 17.923], ["Al", 1.835, 2.65, 17.926], ["Al", 1.851, 7.526, 17.933], ["Cu", 1.089, 9.962, 17.949], ["Cu", 5.345, 9.987, 17.936], ["Al", 4.554, 7.534, 17.948], ["Al", 4.534, 2.653, 17.955], ["Cu", 5.315, 5.09, 17.974], ["Al", 7.451, 11.242, 18.593], ["Al", 7.447, 6.354, 18.606], ["Al", 3.187, 5.012, 19.369], ["Al", 3.21, 9.89, 19.37], ["Cu", 5.324, 6.275, 20.03], ["Al", 6.096, 3.83, 20.039], ["Cu", 5.33, 11.146, 20.022], ["Al", 6.106, 8.708, 20.037], ["Cu", 1.078, 6.269, 20.019], ["Al", 0.309, 3.832, 20.031], ["Cu", 1.078, 1.396, 20.024], ["Al", 0.311, 8.702, 20.027], ["Al", 3.203, 2.639, 20.714], ["Al", 3.201, 7.518, 20.713]], "upper_crystal": {"fills_the_heights_above_A": 21.067, "vectors_A": [[0.0, -4.8752, 0.0], [8.4873, 0.0, 0.0], [-4.2436, 1.1814, 2.089]], "atoms_A": [["Cu", 5.326, 5.077, 17.934], ["Cu", 5.326, 6.259, 20.023], ["Al", 7.448, 1.463, 18.599], ["Al", 3.204, 4.998, 19.358], ["Al", 4.556, 2.64, 17.934], ["Al", 6.096, 3.821, 20.023]]}}, "notes_on_the_results": {"doubts": ["Its disturbed atoms lie in separate layers, or spread over more than 9 Å, so it may include a fault beside the named boundary, and its values are those of the whole.", "Few or none of the search's random starts led straight to this form, so a lower one may well exist."]}, "run_times": ["r²SCAN relaxation between two leads, in our DFT code (179 atoms): 13 s on one H200.", "r²SCAN relaxation of a bicrystal and its third vector, in our DFT code (138 atoms): 13 s on one H100.", "r²SCAN relaxation of a bicrystal and its third vector, in our DFT code (138 atoms): 86 s on 32 vCPUs (Intel Xeon).", "r²SCAN relaxation between two leads, in our DFT code (179 atoms): 17 s on one H100.", "r²SCAN transmission in our DFT code, 2 runs (275 atoms): 4,767 to 11,443 s each on 32 vCPUs (AMD EPYC, Intel Xeon).", "PBEsol transmission in our DFT code (275 atoms): 2,857 s on 32 vCPUs (AMD EPYC).", "LAK transmission in our DFT code (275 atoms): 18,584 s on 32 vCPUs (AMD EPYC).", "PBEsol transmission in our DFT code (275 atoms): 301 s on one H100.", "LAK transmission in our DFT code (275 atoms): 427 s on one H100."]}